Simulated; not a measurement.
{"step": "SiBr3* → SiBr2* + Br*", "face": "HfSi(210)", "about": "Part of a network of reactions for the thermal atomic layer deposition of HfSi on itself. The slab was cut from the crystal at rev-vdW-DF2's lattice (a = 6.878, b = 3.778, c = 5.234 Å), and is 6.0 Å thick, with its lowest 42% of atoms held and Si outermost. In rev-vdW-DF2 it had the lowest surface energy of 39 endings of 9 low-index faces that aren't polar, each in its smallest cell, at chemical potentials midway between those of the film's equilibria with its two neighbouring solids. In rev-vdW-DF2's tests of this slab with Cl, CO and an adatom, a finer k-mesh than the energies' moved an energy of adsorption by up to 0.004 eV (0.2%), a wider cell (where the site was the same) by 0.009 eV (0.5%), and more held layers by 0.07 eV (4.1%), where the percentages are of those energies' mean size.", "method": "Plane-wave PAW DFT in our DFT code. rev-vdW-DF2 made the structures and vibrations, from starts that learned potentials proposed, and r²SCAN+rVV10, optB88-vdW and RPBE are single points on those structures. optB88-vdW is close kin to rev-vdW-DF2, so their agreement shows little, and RPBE has no dispersion, so it binds large fragments too weakly. A star marks what is adsorbed. Each fragment is alone in its cell on a clean face, where a film that grows is crowded and rough. Energies are electronic, with no zero-point energy unless they say so. The slab is Hf24Si24, with its lowest 20 atoms held, in a cell of 1.07 nm² by 22.5 Å, with a dipole correction. Its k-mesh is 2×2 shifted for structures and 3×3 for energies, which are extrapolated from a Gaussian smearing of 0.2 eV. Each energy had a search for lower electronic states. rev-vdW-DF2's also tested for a magnet, and the other methods have spin only where it found one. Wavenumbers are with the slab held still, so by the reduced mass the stretch of a bond to one of its atoms is too low, by up to about half where that atom is much the lighter. Reactants and products are each at their lowest found, and apart, from runs that aren't among those timed here. Atoms count as bonded within 1.22 times the sum of their covalent radii plus 0.1 Å, and hollows of different stacking aren't told apart.", "search": "The learned potential PET-MAD began 18 scans and 40 guesses with the bonds half made, and refined the lowest, which it also tried at 24 other places. Another learned potential climbed from 32 copies of the lowest tops. DFT tried 2 of the lowest paths, and a lower one may exist. Moves between sites and conformers are taken to be faster than the step. One calculator jumped between all these structures, which is the likely cause of any warning on its trajectory's energy.", "known_errors": ["Against 15 barriers of small molecules on Ru, Rh, Ir and NiAl, derived from measurements (three are those of functionals that match molecular beams, one of them RPBE), the mean absolute error was 0.41 eV (46% of the mean size) in rev-vdW-DF2, 0.50 (55%) in r²SCAN+rVV10, 0.35 (39%) in optB88-vdW and 0.16 (18%) in RPBE. On average rev-vdW-DF2 put the 7 from the gas 0.56 eV (77%) too low, the 5 splittings on the surface 0.29 eV (31%) too low and the 3 recombinations 0.28 eV (22%) too high. In rev-vdW-DF2, 29 differences between them of over 0.2 eV (0.87 on average) were 58% off, and 86% had the right sign. So rev-vdW-DF2 missed our pass mark (0.2 eV and 25%, with differences under 50% off and 85% right in sign). RPBE met it. Trends between faces are barely tested. No measured case had a halogen, a precursor or a large ligand, or was on Mo or a silicide.", "A random 162 steps were searched again on PET-MAD alone, about three times as hard and from another seed. In rev-vdW-DF2 its top was over 0.1 eV lower (about 14% of a typical barrier) in 24, and that much higher in 11. Only 10 of the lower ones were converged saddles that lead to the products, and those were at most 0.5 eV lower.", "As a test of the program alone, VASP made r²SCAN+rVV10 single points on the same structures for 1099 steps of smaller fragments without spin. Its barriers differed from our DFT code's by a mean 0.004 eV (0.6% of their mean size), and by at most 0.03."], "outcome": "The top is a saddle that was converged on DFT's forces, with a negative curvature along its mode. DFT relaxations from its two sides gave the structures before and after it. Those could stop at 0.05 eV/Å, so either may be a shelf and no true minimum.", "top_above_the_reactants_eV": {"rev-vdW-DF2": 0.06, "r²SCAN+rVV10": 0.08, "optB88-vdW": 0.05, "RPBE": 0.05, "range": "0.03 eV, of values near zero (0.03 eV without RPBE)"}, "reaction_energy_eV": {"rev-vdW-DF2": -0.42, "r²SCAN+rVV10": -0.38, "optB88-vdW": -0.42, "RPBE": -0.33, "range": "0.09 eV, 23% of their mean size (0.04 eV without RPBE)", "signs": "agree"}, "rates": {"about": "By transition-state theory, at kT/h over the highest in free energy of the top and the two sides, with no tunnelling, diffusion or count of equivalent paths. Where two fragments meet, a constant is per site, and is to be multiplied by both coverages. The adsorbate's atoms vibrate harmonically on a rigid slab, with imaginary modes and those under 50 cm⁻¹ raised to that, which understates the entropy of what is loosely bound.", "°C": [200, 300, 400], "forward": {"rev-vdW-DF2_zero_point_change_to_the_top_eV": -0.01, "rev-vdW-DF2_prefactor_over_the_top_at_300_°C_per_s": "3.7e+12", "log10_rate_constant_per_s": {"rev-vdW-DF2": [12.0, 12.1, 12.2], "r²SCAN+rVV10": [11.7, 11.9, 12.0], "optB88-vdW": [12.2, 12.2, 12.3], "RPBE": [12.1, 12.2, 12.2], "range": [0.5, 0.3, 0.3], "range_without_RPBE": [0.5, 0.3, 0.3]}}, "backward": {"rev-vdW-DF2_zero_point_change_to_the_top_eV": 0.0, "rev-vdW-DF2_prefactor_over_the_top_at_300_°C_per_s": "1.8e+12", "log10_rate_constant_per_s": {"rev-vdW-DF2": [7.2, 8.0, 8.7], "r²SCAN+rVV10": [7.2, 8.1, 8.7], "optB88-vdW": [7.2, 8.1, 8.7], "RPBE": [8.1, 8.8, 9.3], "range": [0.9, 0.8, 0.6], "range_without_RPBE": [0.0, 0.1, 0.0]}}}, "in_rev-vdW-DF2": {"apart": {"SiBr3*": "Si to 1 Hf; Br to 1 Hf (×2)", "Br*": "Br to 1 Hf", "SiBr2*": "Br to 1 Hf (×2); Si to 2 Hf"}, "along_the_path": {"before": {"eV_against_the_top_on_the_structures_mesh": -0.06, "parting_Si2–Br3_Å": 2.5, "bonded": "Si to 1 Hf; Br to 1 Hf (×2)"}, "top": {"eV_against_the_top_on_the_structures_mesh": 0.0, "parting_Si2–Br3_Å": 2.98, "bonded": "Si to 1 Hf; Br to 1 Hf (×2)"}, "after": {"eV_against_the_top_on_the_structures_mesh": -0.21, "parting_Si2–Br3_Å": 4.45, "bonded": "Si to 2 Hf and 1 Si; Br to 1 Hf (×2)"}}, "at_the_top": {"bonds_to_the_slab_Å": {"Si2–Hf(s)": [2.59], "Br3–Hf(s)": [2.64], "Br4–Hf(s)": [2.77]}, "own_bonds_Å": {"Br1–Si2": 2.26, "Si2–Br4": 2.43}, "bader_charge_e": -0.9, "bader_charges_e": {"Br1": -0.62, "Si2": 0.88, "Br3": -0.57, "Br4": -0.58}, "work_function_eV": {"clean": 4.4, "with_it": 4.93}, "d_band_centre_of_the_bonded_atoms_when_clean_eV": 1.4, "largest_move_of_a_slab_atom_Å": 0.24, "wavenumbers_cm-1": "71i 28 35 50 60 82 100 121 132 164 278 412", "structure_Å": "Br1 0.00 0.00 3.48; Si2 -1.14 -0.71 1.66; Br3 -1.44 -3.59 2.39; Br4 -3.41 -0.22 2.38; Hf(s) -0.62 -0.83 -0.88; Hf(s) -1.26 -4.09 -0.20; Hf(s) -3.63 0.52 -0.28"}}, "run_times": ["a search for a fragment's poses with the learned potential PET-MAD (52 atoms): 339 s on 16 vCPUs (Intel Xeon).", "a search for a step's saddles with the learned potential PET-MAD (52 atoms): 339 s on 16 vCPUs (Intel Xeon).", "rev-vdW-DF2 search for a saddle and its ends in our DFT code, with the learned potential PET-MAD choosing the steps (52 atoms): 351 s on 16 vCPUs (Intel Xeon).", "rev-vdW-DF2 relaxation of a slab in our DFT code (48 atoms): 69 s on 16 vCPUs (Intel Xeon).", "rev-vdW-DF2 single point on a slab in our DFT code, with a search for lower electronic states, 3 runs (48 to 52 atoms): 25 to 261 s each on 16 vCPUs (Intel Xeon).", "r²SCAN+rVV10 single point on a slab in our DFT code, with a search for lower electronic states, 2 runs (48 to 52 atoms): 90 to 100 s each on 16 vCPUs (AMD EPYC, Intel Xeon).", "optB88-vdW single point on a slab in our DFT code, with a search for lower electronic states, 2 runs (48 to 52 atoms): 50 to 109 s each on 16 vCPUs (AMD EPYC, Intel Xeon).", "RPBE single point on a slab in our DFT code, with a search for lower electronic states, 2 runs (48 to 52 atoms): 24 to 74 s each on 16 vCPUs (AMD EPYC, Intel Xeon).", "searches for saddles and their ends with a learned potential, and not DFT (52 atoms): 9 s on one shared H100.", "rev-vdW-DF2 force constants of an adsorbate by finite differences in our DFT code (52 atoms): 314 s on 16 vCPUs (AMD EPYC)."]}